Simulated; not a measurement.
{"formula": "CsAuTe", "space_group": "Pmma", "property": "lattice thermal conductivity", "of": {"temperature_K": 600}, "method": {"name": "the phonons' Boltzmann equation with three-phonon, four-phonon and isotope scattering, and wave-like tunnelling between branches, on forces from r²SCAN+rVV10", "program": "The DFT code, phono3py 4.13 and FourPhonon 1.3, with our own scripts for the force constants", "known_error": "In our tests near 300 K, some in PBEsol, crystals that were too anharmonic for this method or had imaginary modes came out at 0.3 to 4 times the measured value."}, "notes": ["Wavevectors q are in the reciprocal axes of the conventional cell.", "The values leave out spin–orbit coupling.", "The remaining notes are on the crystal's structure and ground state.", "The gap in r²SCAN+rVV10 is typically 20 to 30% too narrow, by our tests.", "With spin–orbit coupling a gap in r²SCAN+rVV10 is usually too narrow, so it needn't be nearer the real one than the gap without."], "caution": "Some of these results are doubtful; see the notes after them.", "values": {"conductivity_W_per_m_K": null}, "structure": {"cell": {"a": 6.051, "b": 5.32, "c": 7.247}, "sites": [["Cs", "2e", 0.25, 0, 0.2882], ["Au", "2b", 0, 0.5, 0], ["Te", "2f", 0.25, 0.5, 0.7054]], "relaxed_in": "r²SCAN+rVV10", "starting_structure": "a measured one from the Crystallography Open Database"}, "ground_state": {"method": "r²SCAN+rVV10", "program": "dft", "energy_above_hull_meV_per_atom": 0, "magnetic_order": "none"}, "notes_on_the_results": {"notes": ["The conductivity isn't settled, since in displacements as large as thermal motion's at 600 K the cubic forces are 37.1% of the harmonic ones, and we trust force constants of the lattice at rest only up to 30%. The fitted force constants give no imaginary phonon.", "Its phonons' widths are on average 19.6% of their frequencies, counting none as over 100%, where we trust this perturbation theory only up to 8%. Without four-phonon scattering, whose calculated rates are unsure once they are so high, the mean width would be 10.6%. The solution itself came to 0.24 W/(m K), as a mean over directions. That and the figures below may be far off, and count as no values. In our tests, crystals that were too anharmonic mostly came out at 0.4 to 0.9 times their measured conductivities, but CuI at 4 times. The force constants were fitted to the forces in 156 randomly displaced supercells, with Born charges found by perturbation theory with r²SCAN.", "By direction, the solution came to 0.32 W/(m K) along a, 0.16 along b and 0.24 along c.", "The heat capacity is 1.06 MJ/(m³ K). In displacements as large as classical thermal motion's, the cubic forces are 37% of the harmonic ones. The strongest bonds set that figure, which says little of a loosely held atom. Over all the modes, most of which carry little heat, the phonons' widths are on average 19.6% of their frequencies, and would be 10.6% without four-phonon scattering. Four-phonon collisions make 29% of the scattering of those that carry the heat.", "Half of the heat is carried by phonons below 21 cm⁻¹, and nine tenths below 123, in a spectrum that reaches 205 and whose widest gap runs from 91 to 118. Half is carried by free paths of over 3.1 nm, in modes that hold 1.8% of the heat capacity. Half is carried by phonons that are faster than 1.0 km/s, and half by those that live longer than 2.7 ps. These medians follow whichever modes still carry the heat, so more scattering can raise them.", "By frequency, in steps of 20 cm⁻¹ from zero, the shares of the heat are 47, 29, 10, 3, 0, 0, 3 and 3%, with 4% above 160. By branch, counted from the lowest at each wavevector, the first 6 carry 17, 33, 22, 3, 2 and 3%, and the other 12 together 20%.", "These are the 8 modes with the largest shares of the heat on this mesh of 2,145 wavevectors, each with its number of equivalent wavevectors, its frequency, speed and lifetime, and their joint share: branch 2 at q = (0, 0, 1/11), ×2, 6 cm⁻¹, 1.5 km/s, 78 ps, 3.2%; branch 3 at q = (0, 1/15, 0), ×2, 8 cm⁻¹, 1.9 km/s, 42 ps, 2.9%; branch 2 at q = (1/13, 0, 0), ×2, 6 cm⁻¹, 1.4 km/s, 68 ps, 2.6%; branch 1 at q = (0, 1/15, 1/11), ×4, 6 cm⁻¹, 1.0 km/s, 60 ps, 2.0%; branch 3 at q = (0, 0, 1/11), ×2, 9 cm⁻¹, 2.0 km/s, 26 ps, 2.0%; branch 2 at q = (1/13, 1/15, 1/11), ×8, 8 cm⁻¹, 1.1 km/s, 21 ps, 1.5%; branch 3 at q = (1/13, 1/15, 1/11), ×8, 16 cm⁻¹, 2.0 km/s, 5.3 ps, 1.2%; branch 2 at q = (0, 1/15, 1/11), ×4, 8 cm⁻¹, 1.4 km/s, 20 ps, 1.2%. The modes nearest Γ also stand for the longer waves that the mesh misses, so their shares, and those of the lowest frequencies, depend on the mesh. The four-phonon rates are sampled at random, so the lifetime and share of a mode that is scattered mostly that way can be far off.", "It would be 38% higher without four-phonon scattering, the same with one isotope of each element, and 1% lower by relaxation times, which treat every collision as resisting the flow. Tunnelling between modes gives 30% of it, or 0.07 W/(m K), which is left out of the shares of the heat above. Our own correction for the longest sound waves, which phono3py's mesh samples poorly, gives 7% of the conductivity. In grains of 100 nm, whose walls scatter every phonon, it is 0.22 W/(m K), or 92% as much. That includes 0.07 W/(m K) of tunnelling, which was calculated again with the walls' scattering added to the modes' widths. Of the heat in those grains, tunnelling aside, half is carried below 23 cm⁻¹ and nine tenths below 133, and the lowest three branches carry 69%. With tunnelling, the conductivity within such a grain is 0.30 W/(m K) along a, 0.15 along b and 0.21 along c. Tunnelling isn't calculated again for the mean values without four-phonon scattering and with one isotope of each element, but is held at 0.07 W/(m K).", "By the fitted force constants, the lowest optical mode at Γ is 38 cm⁻¹, moving the atoms mostly along b, with 86% of its kinetic energy on Te and 14% on Cs; and the lowest mode of the waves that double the cell, at q = (0, 1/2, 1/2), is 22 cm⁻¹, moving the atoms mostly along c, with 60% of its kinetic energy on Au, 26% on Te and 13% on Cs. Under 40 cm⁻¹ the fit can be off by tens of cm⁻¹, and can hide a weak instability. A mode can be low because its atoms are heavy, so these shares needn't show which atom is held most loosely.", "At 600 K its phonons are strongly damped. Heat then also shifts their frequencies, which is left out, and can change the value by a third or more.", "A separate calculation of its harmonic spectrum, by frozen waves, found no imaginary mode at its own wavevectors.", "The remaining notes are on the crystal's structure and ground state.", "Learned potentials relaxed some other structures of this formula and put them higher, and DFT didn't calculate them, so one may still be lower."]}, "run_times": {"this_property": ["Drawing of randomly displaced supercells: 1 s on 4 vCPUs (Intel Xeon).", "r²SCAN+rVV10 single point, 68 runs: from 5 s (30 atoms, 6 k-points) to 20 s (30 atoms, 18 k-points) on 16 vCPUs (AMD EPYC), summing to 13 min.", "r²SCAN+rVV10 single point, 92 runs: from 14 s (18 atoms, 9 k-points) to 32 s (24 atoms, 2×2×2 k-mesh) on 4 vCPUs (AMD EPYC), summing to 34 min.", "r²SCAN DFPT permittivity and Born charges with their ground state (6 atoms, 96 k-points, further k-points of its own for the field's response): 34 s on 16 vCPUs (AMD EPYC).", "phono3py and FourPhonon, phonon Boltzmann transport with three-phonon scattering and randomly sampled four-phonon processes, after a fit of force constants to given forces (6 atoms, 2,145 three-phonon q-points): 4.2 min on 16 vCPUs (Intel Xeon).", "Together these used 6.9 vCPU-hours."]}}